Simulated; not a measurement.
{"formula": "CaAuIn2", "space_group": "Cmcm", "property": "relaxed structure and formation energy", "method": {"name": "r²SCAN", "program": "our DFT code", "known_error": "On alloys and other crystals with few anions or none in our tests, it missed measured formation enthalpies by 0.05 eV per atom and volumes by 1.5% on average."}, "notes": ["A learned potential took the relaxation's first steps, and DFT finished it. No distortion of lower symmetry was looked for, except any that an order of spins or orbitals brings, so the crystal may be unstable against one.", "The values with spin–orbit coupling rest on a further run, with no atom moved. All the others leave it out. In our tests on six compounds, our DFT code and VASP differed by 0.01 eV per atom on average in the coupling's effect on the formation energy.", "The hull is built from a list of measured and predicted phases of these elements, in the same method. Most of those were relaxed by a learned potential and then loosely by DFT, which in a few left the potential's cell as it was.", "In our tests the cohesive energies of 22 transition metals missed by 0.4 eV per atom on average, and a compound carries its elements' errors in proportion.", "The states at the Fermi level are averaged over about 0.1 eV.", "The formation energy is relative to fcc Ca, fcc Au and tetragonal In.", "Our list of phases has no other structure of this formula, so none was compared."], "values": {"formation_energy_eV_per_atom": -0.639, "energy_above_hull_meV_per_atom": 0, "cohesive_energy_eV_per_atom": 3.21, "band_gap_eV": 0.0, "states_at_fermi_level_per_eV_per_atom": 0.27, "unenhanced_sommerfeld_coefficient_mJ_per_K2_per_mol_of_atoms": 0.63, "density_g_per_cm3": 8.2, "volume_Å3_per_atom": 23.64, "magnetic_order": "none", "formation_energy_with_spin_orbit_eV_per_atom": -0.654, "band_gap_with_spin_orbit_eV": 0.0, "states_at_fermi_level_with_spin_orbit_per_eV_per_atom": 0.28, "dimensions_of_bonding": 3, "is_polar": false, "nearest_neighbours_Å": {"Au–In": 2.83, "Ca–Au": 3.11}, "neighbours": {"Ca": "3 Au (1 at 3.11 and 2 at 3.27 Å) and 10 In (4 at 3.30, 2 at 3.49 and 4 at 3.57 Å)", "Au": "6 In (2 at 2.83 and 4 at 2.87 Å) and 3 Ca (1 at 3.11 and 2 at 3.27 Å)", "In": "3 Au (1 at 2.83 and 2 at 2.87 Å), 4 In (1 at 3.03, 1 at 3.04 and 2 at 3.47 Å) and 5 Ca (2 at 3.30, 1 at 3.49 and 2 at 3.57 Å)"}, "lowest_mixture_of_other_formulas": [{"formula": "Ca2Au3In5", "space_group": "Cmc2_1", "share_of_atoms": 0.625, "formation_energy_eV_per_atom": -0.583, "structure_is_from": "Alexandria"}, {"formula": "CaIn2", "space_group": "P6_3/mmc", "share_of_atoms": 0.188, "formation_energy_eV_per_atom": -0.594, "structure_is_from": "the Materials Project"}, {"formula": "CaAuIn", "space_group": "Pnma", "share_of_atoms": 0.188, "formation_energy_eV_per_atom": -0.765, "structure_is_from": "the Materials Project"}], "energy_above_that_mixture_meV_per_atom": -20}, "measured": ["Measured at an unlisted temperature: a = 4.564 Å, b = 10.748 Å and c = 7.597 Å (Hoffmann et al., Zeitschrift für anorganische und allgemeine Chemie, 1999; COD 1510060). The relaxed volume is 1.5% larger. In the measured cell, the relaxed fractional coordinates put every atom within 0.01 Å of its measured place.", "Measured: band gap 0 eV (metallic, no gap).", "Measured: volume 23.29 Å³/atom (diffraction)."], "structure": {"cell": {"a": 4.581, "b": 10.868, "c": 7.596}, "sites": [["Ca", "4c", 0, 0.0749, 0.25], ["Au", "4c", 0, 0.7891, 0.25], ["In", "8f", 0, 0.3646, 0.0507]], "relaxed_in": "r²SCAN", "before_relaxation": {"source": "a measured one from the Crystallography Open Database", "space_group": "Cmcm", "cell": {"a": 4.564, "b": 10.748, "c": 7.597}, "sites": [["Ca", "4c", 0, 0.0745, 0.25], ["Au", "4c", 0, 0.7884, 0.25], ["In", "8f", 0, 0.3642, 0.0513]]}}, "notes_on_the_results": {"notes": ["The relaxed crystal is itself among the listed phases, one from the Materials Project, and the Materials Project or the COD lists a sample in its space group.", "No moments survive from a start with parallel spins."]}, "run_times": {"relaxation_and_ground_state": ["Our DFT code, r²SCAN single point, 4 runs (8 atoms): from 4 s (192 k-points, light settings) to 15 s (192 k-points, spin-polarised, light settings) on 4 vCPUs (AMD EPYC), summing to 42 s.", "Our DFT code, r²SCAN relaxation (8 atoms, 240 k-points, 4 steps): 16 s on 16 vCPUs (AMD EPYC).", "Our DFT code, r²SCAN single point with band energies (8 atoms, 240 k-points, bands at 217 k-points): 11 s on 16 vCPUs (Intel Xeon).", "Our DFT code, r²SCAN single point with density of states (8 atoms, 108 k-points, 864-point k-mesh for the density of states): 11 s on 4 vCPUs (AMD EPYC).", "Our DFT code, r²SCAN+SOC single point with density of states (8 atoms, 108 k-points, 864-point k-mesh for the density of states): 90 s on 16 vCPUs (AMD EPYC).", "Together these used 35 vCPU-minutes."]}}